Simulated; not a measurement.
{"formula": "Sc4RuAl", "space_group": "F-43m", "property": "electric field gradients and quadrupole couplings", "method": {"name": "r²SCAN", "program": "dft", "known_error": "In our tests on 74 crystals, 83 quadrupole couplings of various elements lay typically 10% from the measured ones, and within 25% four times in five, though small ones can be far off."}, "notes": ["The gradients are for atoms at rest. Vzz is the tensor's principal value of largest size. A coupling is the size of eQVzz/h, for the isotope's tabulated quadrupole moment Q (Stone, IAEA, INDC(NDS)-0833, 2021). A site's number counts its element's sites in the structure's order."], "caution": "Some of these results are doubtful; see the notes after them.", "values": {"sites": {"Sc1": {"Vzz_1e21_V_per_m2": -0.56, "asymmetry": 0.0, "isotope": "45Sc", "quadrupole_coupling_size_MHz": 2.99, "highest_NQR_line_MHz": 0.641}, "Sc2": {"Vzz_1e21_V_per_m2": -0.82, "asymmetry": 0.17, "isotope": "45Sc", "quadrupole_coupling_size_MHz": 4.36, "highest_NQR_line_MHz": 0.931}, "Sc3": {"Vzz_1e21_V_per_m2": -3.25, "asymmetry": 0.12, "isotope": "45Sc", "quadrupole_coupling_size_MHz": 17.3, "highest_NQR_line_MHz": 3.7}, "Ru": {"Vzz_1e21_V_per_m2": 5.81, "asymmetry": 0.0, "isotope": "101Ru", "quadrupole_coupling_size_MHz": 64.6, "highest_NQR_line_MHz": 19.4}, "Al": {"Vzz_1e21_V_per_m2": 1.08, "asymmetry": 0.0, "Vzz_axis": "along ⟨111⟩", "isotope": "27Al", "quadrupole_coupling_size_MHz": 3.82, "highest_NQR_line_MHz": 1.15}}}, "structure": {"cell": {"a": 12.566}, "sites": [["Sc", "16e", 0.1041, 0.1041, 0.1041], ["Sc", "24f", 0.3096, 0, 0], ["Sc", "24g", 0.5564, 0.25, 0.25], ["Ru", "16e", 0.8927, 0.8927, 0.8927], ["Al", "16e", 0.3301, 0.3301, 0.3301]], "relaxed_in": "r²SCAN", "starting_structure": "a calculated one from the Alexandria database"}, "ground_state": {"method": "r²SCAN", "program": "dft", "energy_above_hull_meV_per_atom": 28, "magnetic_order": "none"}, "notes_on_the_results": {"notes": ["Among the atoms of Al, Vzz lies along 4 different directions.", "By Löwdin's projections, Al's p orbital along the axis of Vzz holds 0.83 electrons, and the two across it 0.96 each on average. These counts move charge from anions to cations, so they compare only between sites with like neighbours, and to about 0.03 electron. In our tests an imbalance of under 0.2 electron followed the gradient poorly.", "At Sc1, Sc2, Sc3 and Ru, a coarser mesh of k-points may change the gradient by up to a quarter, or by 0.04 × 10²¹ V/m² where it is small."]}, "run_times": {"this_property": ["r²SCAN single point with electric field gradients, 2 runs (24 atoms): 11 s (6×6×6 k-mesh) and 23 s (7×7×7 k-mesh) on 16 vCPUs.", "r²SCAN single point (24 atoms, 6×6×6 k-mesh): 32 s on 16 vCPUs (Intel Xeon).", "Together these used 18 vCPU-minutes."]}}